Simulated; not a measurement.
{"formula": "Ti2Rh5Au", "space_group": "Pbam", "property": "Mössbauer parameters", "of": {"nucleus": "197Au"}, "method": {"name": "r²SCAN", "program": "dft", "known_error": "Those of linear gold(I) were 11 to 38% too small, and those of square-planar gold(III) up to 1.9 mm/s off, most of all where the measured one is near zero."}, "notes": ["Spin–orbit coupling is left out, which can move the gradients at and beside Au. In our tests it moved some heavy elements' by next to nothing, and Bi's in Bi₂Se₃ by over half.", "The line was fitted to shifts from −1.47 to +2.45 mm/s, so one outside that range may be further off."], "structure": {"cell": {"a": 5.435, "b": 10.884, "c": 3.881}, "sites": [["Ti", "4g", 0.2304, 0.1318, 0], ["Rh", "2b", 0, 0, 0.5], ["Rh", "4g", 0.2485, 0.3724, 0], ["Rh", "4h", 0.0051, 0.7534, 0.5], ["Au", "2d", 0, 0.5, 0.5]], "relaxed_in": "r²SCAN", "starting_structure": "a guess, made by putting other elements into another crystal's structure, and relaxing or resizing it with learned potentials"}, "values": {"sites": {"Au": {"isomer_shift_mm_per_s": null, "quadrupole_splitting_mm_per_s": -0.71, "Vzz_1e21_V_per_m2": -6.63, "asymmetry": 0.26, "Vzz_axis": "at 36° to its shortest bond (to Rh)"}}}, "ground_state": {"method": "r²SCAN", "program": "dft", "energy_above_hull_meV_per_atom": 0, "magnetic_order": "none"}, "notes_on_the_results": {"notes": ["The parameters are for atoms at rest. Velocities are for the γ ray of 77.3 keV. The splitting has the sign of eQVzz, for the ground level's tabulated quadrupole moment Q of +547 mb (Stone, IAEA, INDC(NDS)-0833, 2021).", "At Au the isomer shift comes out as +3.98 mm/s.", "At Au, a coarser mesh of k-points changes the quadrupole splitting by 0.04 mm/s.", "By Löwdin's projections in the DFT code, Au's d orbitals hold 9.51 electrons, and dxy + dx²−y² − (dxz + dyz)/2 − dz² is +0.02, with z along the axis of Vzz. These counts move charge from anions to cations, so they compare only between sites with like neighbours, and to about 0.03 electron. A positive imbalance makes Vzz more positive, but uneven p orbitals, which aren't counted, often outweigh it.", "The isomer shift is against a source in Pt, from the density at the nucleus by a straight line that is fitted to the measured shifts of 12 sites. It misses those by nearly a fifth of their range, so the shift isn't given as a value."]}, "run_times": {"this_property": ["r²SCAN single point with electric field gradients (16 atoms, 800 k-points): 1.9 min on 4 vCPUs (Intel Xeon).", "r²SCAN single point with electric field gradients on a coarser k-mesh as a check (16 atoms, 420 k-points): 2.3 min on 4 vCPUs (Intel Xeon).", "r²SCAN single point (16 atoms, 420 k-points): 40 s on 16 vCPUs (Intel Xeon).", "Together these used 27 vCPU-minutes."]}}